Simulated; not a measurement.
{"material": "ScCo on BAs(001)", "family": "metallic compounds on III–V and II–VI semiconductors", "design": {"semiconductor": "BAs", "face": "(001)", "contact": "ScCo"}, "name": "ScCo on BAs(001)", "semiconductor": "BAs", "semiconductor_face": "(001)", "contact": "ScCo", "contact_structure": "relaxed from COD 1523971", "contact_space_group": "Pm-3m", "spin": "none, so any magnetic order is left out", "terminating_element": null, "segregated_element": null, "method": "Periodic cells of alternating semiconductor and contact, each with two interfaces and its own orientation of the contact, which takes the strain. The learned potential PET-MAD chose each cell's endings and arrangement. Our DFT code then relaxed all but the semiconductor's middle in r²SCAN (PAW, 480 eV). A barrier joins r²SCAN's Fermi level to the bulk's HSE06 band edges through the electrostatic potential in that middle, with spin–orbit coupling in the valence edge. It and the interface energy are means of the cell's two interfaces. The interface energy is against the bulk semiconductor and the strained contact, whose strain energy is the learned potential's, at the chemical potentials given, which are in the middle of any range that is left free, and against the pure element for any added atoms. That with no reservoir has each cell at the potentials that favour it least, of those that the two crystals allow. A relaxation has settled once its forces are under 0.12 eV/Å and the next step promises under 0.03 eV, or once they are under 0.35 eV/Å and two steps have gained under 0.03 eV.", "check_against_measurements": {"summary": "This method failed its comparison with measurements on such contacts. Against 47 published barriers of cleanly laid contacts on III–V crystals, nearly all pure metals and two on an antimony-covered face, it was 0.30 eV off (root mean square), and 0.19 eV too low on average. The difference between two contacts on one crystal was 0.22 eV off, which is worse than the 0.17 eV of predicting none, though the difference between two semiconductors under one metal did beat that. These compounds, the ordered alloys and interface energies are unchecked. So these values are this method's, and aren't known to be a real contact's.", "properties": {}}, "notes": ["arsenic's chemical potential is against its layers as r²SCAN relaxed them, which lie much further apart than in grey arsenic", "every interface is clean and at 0 K; the search lets the outer 3 to 4 Å of each crystal mix, which for a reactive metal can take up most or all of the contact, as that may be only 11 Å thick", "the search is short and can miss the lowest arrangement, and the barriers have no image lowering or band bending", "the k-mesh is shifted to leave out the zone's centre, so states at a band's very edge aren't sampled; a negative barrier means that the Fermi level lies in the band, and its size is rough", "VASP supplied the band edges' small steps from the k-mesh to the true extrema, and the spin–orbit shift"], "caution": "Some of these results are doubtful; see the notes after them.", "electron_barrier_eV": 1.04, "hole_barrier_eV": 0.72, "hse06_band_gap_eV": 1.76, "interface_energy_J_per_m2": 0.13, "interface_energy_with_no_reservoir_J_per_m2": 0.39, "values_are": "means over the cells", "cells_without_a_result": 0, "barrier_standard_error_eV": 0.45, "barrier_standard_error_is": "from the difference between a cell's two interfaces", "chemical_potentials_against_the_elements_eV": {"B": -0.1, "As": -0.1, "Sc": -0.32, "Co": -0.32}, "cells": [{"contact_face": "(100)", "contact_strains_percent": [-3.5, -3.5], "area_angstrom2": 45.8, "formula": "As37B35Co21Sc25", "electron_barrier_eV": 1.04, "hole_barrier_eV": 0.72, "interface_energy_J_per_m2": 0.13, "rough_electron_barriers_at_the_semiconductors_upper_and_lower_faces_from_the_field_in_its_middle_eV": [1.49, 0.59], "k_mesh": [4, 4, 1], "largest_force_eV_per_angstrom": 0.04, "relaxation_settled": true, "thickest_mixed_layer_angstrom": 2.5, "contact_atoms": 46, "contact_atoms_over_3.6_angstrom_from_the_semiconductors": 27, "structure_from_the_learned_potential": {"lattice_angstrom": [[6.769, 0.0, 0.0], [0.0, 6.769, 0.0], [-2.478, 0.966, 36.851]], "species": ["Sc", "Sc", "Sc", "Sc", "Sc", "Co", "Co", "Co", "B", "As", "Co", "Sc", "Co", "B", "Co", "B", "Sc", "Sc", "Sc", "Sc", "As", "As", "As", "As", "B", "B", "B", "B", "As", "As", "As", "As", "B", "B", "B", "B", "As", "As", "As", "As", "B", "B", "B", "B", "As", "As", "As", "As", "B", "B", "B", "B", "As", "As", "As", "As", "B", "B", "B", "B", "As", "As", "As", "As", "B", "B", "B", "B", "As", "As", "As", "As", "B", "B", "B", "B", "As", "As", "As", "As", "B", "B", "B", "B", "As", "As", "As", "As", "Sc", "Sc", "Sc", "Sc", "Sc", "Co", "Co", "Co", "Co", "Co", "Sc", "Sc", "Sc", "Sc", "Sc", "Co", "Co", "Co", "Co", "Co", "Sc", "Sc", "Sc", "Sc", "Sc", "Co", "Co", "Co", "Co", "Co"], "cartesian_positions_angstrom": [[2.438, 5.843, -15.053], [5.181, 0.424, -14.925], [1.041, 1.757, -14.902], [3.884, 3.051, -14.739], [6.526, 4.511, -14.479], [2.035, 3.59, -13.344], [6.626, 0.216, -12.849], [2.328, 1.191, -12.598], [5.285, 3.42, -12.53], [1.581, 5.624, -12.519], [0.153, 2.423, -12.475], [4.163, 5.502, -12.429], [4.863, 1.446, -12.294], [3.544, 2.928, -12.205], [6.422, 4.849, -11.483], [3.415, 1.614, -11.026], [1.708, 3.381, -10.638], [1.596, 0.092, -10.251], [5.034, 3.314, -10.145], [5.182, 0.081, -10.028], [3.34, 5.087, -9.103], [0.032, 5.035, -9.067], [0.061, 1.789, -8.926], [3.33, 1.736, -8.903], [5.064, 5.068, -7.853], [1.717, 5.066, -7.794], [5.098, 1.7, -7.759], [1.673, 1.69, -7.673], [5.075, 6.749, -6.594], [5.066, 3.406, -6.576], [1.691, 6.74, -6.554], [1.706, 3.408, -6.541], [3.39, 3.398, -5.369], [3.385, 6.758, -5.385], [-0.003, 3.4, -5.386], [-0.003, 6.757, -5.387], [3.394, 5.079, -4.176], [3.392, 1.692, -4.188], [-0.008, 5.078, -4.182], [-0.006, 1.694, -4.194], [5.077, 1.692, -2.992], [5.077, 5.077, -2.992], [1.692, 1.692, -2.992], [1.692, 5.077, -2.992], [5.077, 3.384, -1.795], [5.077, 6.769, -1.795], [1.692, 3.384, -1.795], [1.692, 6.769, -1.795], [0.0, 6.769, -0.598], [0.0, 3.384, -0.598], [3.384, 6.769, -0.598], [3.384, 3.384, -0.598], [0.0, 1.692, 0.598], [0.0, 5.077, 0.598], [3.384, 1.692, 0.598], [3.384, 5.077, 0.598], [1.692, 5.077, 1.795], [1.692, 1.692, 1.795], [5.077, 5.077, 1.795], [5.077, 1.692, 1.795], [1.692, 6.769, 2.992], [1.692, 3.384, 2.992], [5.077, 6.769, 2.992], [5.077, 3.384, 2.992], [3.384, 3.382, 4.192], [3.384, 6.769, 4.19], [-0.001, 3.382, 4.186], [-0.001, 6.769, 4.182], [3.395, 5.079, 5.39], [3.373, 1.689, 5.392], [0.007, 5.081, 5.377], [-0.009, 1.686, 5.38], [1.694, 5.081, 6.574], [5.072, 1.684, 6.579], [1.67, 1.687, 6.587], [5.098, 5.078, 6.586], [1.682, 3.393, 7.756], [5.081, 3.374, 7.759], [1.688, 6.757, 7.784], [5.077, 0.006, 7.787], [3.38, 3.381, 8.922], [3.381, 6.764, 8.985], [6.766, 3.382, 8.998], [6.767, -0.001, 9.002], [3.428, 1.731, 10.136], [3.322, 5.026, 10.143], [6.628, 5.068, 10.225], [0.151, 1.697, 10.23], [5.325, 2.691, 12.357], [1.405, 4.115, 12.378], [6.738, 0.01, 12.449], [2.606, 1.355, 12.619], [4.105, 5.442, 12.637], [4.736, 0.729, 14.019], [3.363, 3.398, 14.023], [1.986, 6.072, 14.025], [0.614, 2.076, 14.039], [6.108, 4.726, 14.042], [5.39, 2.726, 15.634], [1.334, 4.075, 15.651], [6.747, 0.016, 15.641], [2.68, 1.369, 15.698], [4.047, 5.43, 15.728], [6.073, 4.75, 17.252], [3.359, 3.407, 17.246], [0.65, 2.052, 17.232], [4.715, 0.688, 17.236], [2.013, 6.097, 17.246], [4.044, 5.429, 18.927], [1.332, 4.086, 18.862], [5.39, 2.725, 18.807], [2.68, 1.363, 18.815], [6.75, 0.008, 18.775], [6.069, 4.742, 20.491], [3.364, 3.41, 20.385], [0.658, 2.061, 20.35], [4.704, 0.672, 20.374], [2.037, 6.098, 20.479]]}, "structure_relaxed_in_r2scan": {"lattice_angstrom": [[6.769, 0.0, 0.0], [0.0, 6.769, 0.0], [-2.497, 1.005, 37.075]], "species": ["Sc", "Sc", "Sc", "Sc", "Sc", "Co", "Co", "Co", "B", "As", "Co", "Sc", "Co", "B", "Co", "B", "Sc", "Sc", "Sc", "Sc", "As", "As", "As", "As", "B", "B", "B", "B", "As", "As", "As", "As", "B", "B", "B", "B", "As", "As", "As", "As", "B", "B", "B", "B", "As", "As", "As", "As", "B", "B", "B", "B", "As", "As", "As", "As", "B", "B", "B", "B", "As", "As", "As", "As", "B", "B", "B", "B", "As", "As", "As", "As", "B", "B", "B", "B", "As", "As", "As", "As", "B", "B", "B", "B", "As", "As", "As", "As", "Sc", "Sc", "Sc", "Sc", "Sc", "Co", "Co", "Co", "Co", "Co", "Sc", "Sc", "Sc", "Sc", "Sc", "Co", "Co", "Co", "Co", "Co", "Sc", "Sc", "Sc", "Sc", "Sc", "Co", "Co", "Co", "Co", "Co"], "cartesian_positions_angstrom": [[2.435, 5.791, -15.239], [5.212, 0.404, -15.128], [1.077, 1.707, -15.087], [3.866, 2.994, -14.885], [6.517, 4.458, -14.696], [2.012, 3.59, -13.482], [6.596, 0.195, -12.973], [2.352, 1.173, -12.719], [5.227, 3.378, -12.694], [1.556, 5.628, -12.687], [0.072, 2.413, -12.818], [4.181, 5.511, -12.66], [4.847, 1.39, -12.325], [3.533, 2.921, -12.334], [6.365, 4.765, -11.702], [3.343, 1.696, -11.101], [1.637, 3.361, -10.86], [1.606, 0.069, -10.383], [5.008, 3.331, -10.291], [5.151, 0.079, -10.201], [3.316, 5.062, -9.123], [0.034, 5.045, -9.113], [0.055, 1.763, -8.995], [3.328, 1.716, -8.96], [5.058, 5.072, -7.889], [1.687, 5.074, -7.817], [5.1, 1.686, -7.796], [1.665, 1.696, -7.728], [5.08, 6.747, -6.619], [5.069, 3.399, -6.618], [1.687, 6.751, -6.581], [1.693, 3.404, -6.58], [3.387, 3.394, -5.396], [3.386, 6.758, -5.4], [-0.008, 3.397, -5.4], [-0.004, 6.757, -5.394], [3.39, 5.077, -4.189], [3.39, 1.69, -4.201], [-0.004, 5.076, -4.188], [-0.005, 1.693, -4.201], [5.077, 1.692, -2.992], [5.077, 5.077, -2.992], [1.692, 1.692, -2.992], [1.692, 5.077, -2.992], [5.077, 3.384, -1.795], [5.077, 6.769, -1.795], [1.692, 3.384, -1.795], [1.692, 6.769, -1.795], [0.0, 6.769, -0.598], [0.0, 3.384, -0.598], [3.384, 6.769, -0.598], [3.384, 3.384, -0.598], [0.0, 1.692, 0.598], [0.0, 5.077, 0.598], [3.384, 1.692, 0.598], [3.384, 5.077, 0.598], [1.692, 5.077, 1.795], [1.692, 1.692, 1.795], [5.077, 5.077, 1.795], [5.077, 1.692, 1.795], [1.692, 6.769, 2.992], [1.692, 3.384, 2.992], [5.077, 6.769, 2.992], [5.077, 3.384, 2.992], [3.385, 3.384, 4.193], [3.385, 6.77, 4.194], [-0.0, 3.384, 4.19], [-0.0, 6.77, 4.185], [3.389, 5.077, 5.395], [3.382, 1.693, 5.397], [0.004, 5.081, 5.384], [-0.004, 1.688, 5.386], [1.69, 5.08, 6.588], [5.08, 1.688, 6.594], [1.679, 1.692, 6.587], [5.093, 5.077, 6.589], [1.685, 3.386, 7.78], [5.088, 3.384, 7.785], [1.693, 6.772, 7.793], [5.077, -0.004, 7.798], [3.385, 3.383, 8.962], [3.382, 6.769, 9.011], [6.774, 3.382, 9.032], [6.772, 0.003, 9.011], [3.422, 1.726, 10.174], [3.33, 5.041, 10.175], [6.757, 5.089, 10.236], [0.035, 1.682, 10.251], [5.314, 2.626, 12.436], [1.389, 4.147, 12.455], [6.731, 0.003, 12.545], [2.606, 1.358, 12.67], [4.09, 5.408, 12.7], [4.722, 0.699, 14.088], [3.35, 3.384, 14.082], [1.978, 6.075, 14.096], [0.606, 2.063, 14.088], [6.099, 4.713, 14.093], [5.378, 2.717, 15.692], [1.327, 4.06, 15.713], [6.736, 0.003, 15.702], [2.668, 1.355, 15.749], [4.038, 5.418, 15.789], [6.068, 4.735, 17.285], [3.351, 3.396, 17.286], [0.638, 2.045, 17.273], [4.705, 0.681, 17.278], [2.004, 6.084, 17.29], [4.036, 5.419, 18.97], [1.322, 4.074, 18.915], [5.381, 2.72, 18.85], [2.671, 1.359, 18.853], [6.74, -0.003, 18.816], [6.061, 4.733, 20.517], [3.345, 3.411, 20.438], [0.646, 2.051, 20.402], [4.695, 0.676, 20.413], [2.018, 6.093, 20.52]]}}], "notes_on_the_results": {"notes": ["in cell 1 the two interfaces together are rich in the semiconductor's anions, as the search could choose among a face's endings and add atoms; a real contact with fewer to draw on could have another barrier", "in its cell the two crystals have mixed, so the interface isn't abrupt: the barrier there is that of the mixed layer found, and not of the contact's own crystal and face, and the interface energy includes the heat of that reaction, as far as this thin cell and short search let it go", "the search could add or remove atoms at the chemical potentials given, as if from a reservoir, and the interface energy includes what that gained; had the two crystals been their only source, with pure elements left over, the same cells would give 0.39 J/m², or less if those elements reacted in turn"]}, "run_times": ["structure search with the learned potential PET-MAD, 2 runs (118 to 183 atoms): 694 to 920 s each on 16 vCPUs (AMD EPYC).", "r²SCAN relaxation in our DFT code (118 atoms): 196 s on 16 vCPUs (AMD EPYC).", "r²SCAN single point in our DFT code (118 atoms): 619 s on 16 vCPUs (AMD EPYC)."]}